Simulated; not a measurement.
{"formula": "Sn(SO3)2", "space_group": "P2_1/c", "property": "point defect", "of": {"defect": "Cr on Sn's site"}, "method": {"name": "r²SCAN supercell at one k-point, searched from several starting structures in PBEsol, relaxed in VASP, given its energies by single points in our DFT code, corrected for its size, and set against HSE06's band edges", "program": "VASP 6.6.1 for the supercells' structures, with our DFT code for their energies, our DFT code for the band edges and the permittivity, and pydefect 0.10.1 for the correction", "known_error": "Twenty-nine levels of Ti to Cu, nearly all in tetrahedral semiconductors, were 0.2 eV from measured ones on average, but both in gaps of over 3.5 eV were 0.8 too high; formation energies were 0.5 eV off for Schottky and Frenkel pairs, nearly all in halides, and a like calculation of neutral oxygen vacancies was 0.8 eV off. All those tests but the oxygen vacancies' had VASP's energies for the supercells, and not our DFT code's. The cells weren't relaxed again in our DFT code, which would usually change the energies only slightly. A capture's relaxation and emission peak are more sensitive to that."}, "notes": ["Charges from +2 to −2 were calculated, in a supercell of 72 atoms whose images lie 10.0 Å apart. There, at one mean-value k-point, away from Γ, VASP relaxed 31 defect structures with PBEsol, and then, with r²SCAN, the best at each charge that the defect held. A relaxation stops, often at its first step in the second functional, once it is predicted to gain under 4 meV more in the first or 8 meV in the second, and that gain is counted. One that runs out of steps may have up to 50 meV left. The size correction (after Kumagai and Oba) uses a static permittivity of 5.1 to 9.1 by axis.", "The remaining notes are on the crystal's structure and ground state.", "The gap in r²SCAN is typically 20 to 30% too narrow, by our tests."], "caution": "Some of these results are doubtful; see the notes after them.", "values": {"host_band_gap_eV": 4.38, "stable_charges": [0, -1], "further_charges_may_be_stable": true, "transition_levels": [{"charges": "0/-1", "above_valence_band_eV": 1.4, "below_conduction_band_eV": 2.98}], "formation_energy_with_fermi_level_at_valence_band_top_eV": {"0": 1.56, "-1": 2.97}, "formation_energy_with_fermi_level_in_mid_gap_eV": 0.78, "growth_for_these_energies": {"favours_the_defect": "most", "chemical_potentials_from_elements_at_0_K_eV": {"Cr": -4.35, "Sn": -2.16}, "in_equilibrium_with": ["the phases into which the crystal would decompose, in its place", "elemental S", "solid SnO₂ from the Materials Project", "solid Sn(SO₄)₂ from the Materials Project", "solid Cr₂(SO₄)₃"]}, "unpaired_electrons": {"0": 2, "-1": 3}, "capture_of_a_carrier": {"charge_before": 0, "captures": "electron", "zero_phonon_line_eV": 2.98, "relaxation_energy_eV": 0.71, "mean_phonon_energy_meV": 96, "huang_rhys_factor": null, "classical_barrier_to_nonradiative_capture_eV": null, "emission_peak_if_radiative_eV": 2.26, "emission_width_at_300_K_eV": 0.63}}, "structure": {"cell": {"a": 4.734, "b": 8.421, "c": 7.083, "beta": 114}, "sites": [["Sn", "2a", 0, 0, 0], ["S", "4e", 0.3432, 0.1589, 0.7092], ["O", "4e", 0.0859, 0.0769, 0.7522], ["O", "4e", 0.2746, 0.1619, 0.2107], ["O", "4e", 0.3693, 0.6511, 0.581]], "relaxed_in": "r²SCAN", "starting_structure": "a guess, made by putting other elements into another crystal's structure, and relaxing or resizing it with learned potentials"}, "ground_state": {"method": "r²SCAN", "program": "our DFT code", "energy_above_hull_meV_per_atom": 53, "magnetic_order": "none"}, "notes_on_the_results": {"notes": ["Aligned by the mean electrostatic potential, HSE06's valence-band top lies 0.66 eV below r²SCAN's, and its conduction-band bottom 0.24 eV above r²SCAN's, whose gap is 3.48 eV with the supercell's settings. These values leave out spin–orbit coupling, which hardly changes the ground state's gap. Unless it is said below, a deep level stays put while those edges move, so its depth changes by that edge's shift.", "The formation energies and levels are from single points in our DFT code with r²SCAN, at the same k-point, on the structures that VASP relaxed: the perfect cell's and the defect's at charges of +2, +1, 0, −1 and −2. The elements' energies are our DFT code's too, as the chemical potentials are. The structures, the spins, the orbitals that decide which states count and the relaxation that follows a capture are VASP's. So are r²SCAN's own gap and band edges above, and the energy by which the perfect crystal traps a carrier, which therefore compares only roughly with the energies here.", "At a charge of +1, with one unpaired electron and 66% of the atoms' spin on one Cr, it has 6 O at 1.89 to 1.96 Å, where Sn had 6 O at 2.05 Å. At a charge of 0, with two unpaired electrons and 85% of the atoms' spin on one Cr, it has 6 O at 1.88 to 1.96 Å, where Sn had 6 O at 2.05 Å. At a charge of −1, with three unpaired electrons and 98% of the atoms' spin on one Cr, it has 6 O at 1.96 to 1.99 Å, where Sn had 6 O at 2.05 Å.", "These energies put the crystal 53 meV per atom above its competing phases of other formulas, so it is taken as level with them, which narrows the chemical potentials' range or fixes them.", "At a charge of 0 the defect can capture an electron from the conduction-band bottom, which frees 2.98 eV. The atoms then move, by 1.6 amu^½ Å in mass-weighted distance, and give 0.71 eV to phonons, so the emission peaks at 2.26 eV. Of that relaxation, 0.35 eV is the correction for the cell's size, mostly for the ions' polarisation beyond it. The motion and its forces are only those within the cell. By the forces that set off that motion, the phonons' mean energy is 96 meV. That makes the band 0.62 eV wide at half its height in the cold, and 0.63 eV at 300 K. The classical barrier to capture and the Huang–Rhys factor are too sensitive to the small forces that were left on the initial structure to be given. Any error in HSE06's gap passes into these energies. Stiff modes rule the phonons' mean energy, so a Huang–Rhys factor made from it would be a lower bound. This isn't the light of a transition within Cr's own d or f shells, which wasn't calculated. The electron is taken from its band's edge, though by this method it first traps itself in this crystal, by 0.78 eV, which would lower the zero-phonon line by as much. In our tests in GaN, this method's emission peaks were 0.15 to 0.9 eV too low.", "At a charge of 0 at least one starting structure didn't settle, or rearranged the whole cell, and is left out. Where Cr has a partly filled d or f shell, its levels are less sure, since r²SCAN misplaces such a shell.", "At a charge of +1, but for the move of the valence-band top to HSE06's, holes are bound hardly more deeply than in the perfect crystal, if at all, and may lie on the host. So that charge isn't counted. Whether a charge more positive than 0 is stable isn't known, since that turns on an energy that this method can't give.", "These numbers aren't settled, and are only for information. With the Fermi level at the valence-band top, the formation energy came out at 1.62 eV at a charge of +2 and 1.06 eV at +1. Counted from the valence-band top, the runs put the level (+1/0) at 0.51 eV.", "With the Fermi level at the valence-band top, the formation energy is 10.21 eV at a charge of −2. By these runs that charge is never stable, and in a larger cell the defect may not keep it.", "O₂ is taken as no richer than at 1000 K and 1 bar, and all else is at 0 K. With the Fermi level less than 1.41 eV below the conduction-band bottom its energy is below zero, so it would form until it had pushed the Fermi level back. No growth is in equilibrium with so unstable a crystal. Its own atoms' chemical potentials are on average 0.05 eV higher than those that are used, and one element's may be many times that, which would shift the formation energies, but not the levels.", "Only the nearest neighbours are listed, so longer bonds may be left out. HSE06 often makes so wide a gap too narrow, by a few tenths of an eV or, in the widest, by over 2 eV, so levels may lie further from one edge or both than is given, and one just inside the true gap may be missed. The edges' error also passes into the formation energies of charged states, and of those with a shallow or localised carrier."]}, "run_times": {"this_property": ["Our DFT code, r²SCAN single point (18 atoms, 40 k-points): 17 s on 4 vCPUs (Intel Xeon).", "Our DFT code, HSE06 single point with band energies (18 atoms, 24 k-points, bands at 2 k-points): 40 s on 16 vCPUs (AMD EPYC).", "Our DFT code, r²SCAN single point with band energies (18 atoms, 72 k-points, bands at 4 k-points): 32 s on 4 vCPUs (Intel Xeon).", "Our DFT code, r²SCAN DFPT Γ-point phonons, permittivity and Born charges with their ground state (18 atoms, 40 k-points, further k-points of its own for the field's response): 29 s on 16 vCPUs (AMD EPYC).", "pydefect, finite-size charge corrections, 27 runs: 2 to 4 s each on 4 vCPUs (AMD EPYC), summing to 71 s.", "Our DFT code, r²SCAN single point, 6 runs (72 atoms, 1 k-point): from 19 s (charged cell) to 49 s on 4 vCPUs (Intel Xeon), summing to 3.6 min.", "Its runs, timed or not, include those on the perfect crystal, and any on an element, but not those behind its hull of competing phases."]}}